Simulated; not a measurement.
{"formula": "Y6RhAu5", "space_group": "Immm", "property": "plasma frequency and Fermi velocity", "method": {"name": "r²SCAN", "program": "The DFT code and BoltzTraP2 26.3.1", "known_error": "In our tests on 28 metals, its plasma frequencies missed the measured ones by 13% in the median and were mostly too high, most of all in the magnets Fe and FeSn, at 1.7 and 2.6 times the measured."}, "notes": ["BoltzTraP2 interpolated the bands from 6084 irreducible k-points. The sums over the Fermi surface are at 300 K, without spin–orbit coupling. The plasma frequency is Drude's, unscreened. All electrons are taken to have one mean free path λ, which isn't calculated. Correlations that make electrons heavier are left out."], "values": {"plasma_frequency_eV": 4.66, "rms_fermi_velocity_1e5_m_per_s": 5.47, "resistivity_times_mean_free_path_1e-16_ohm_m2": 13.4, "lowest_plasma_frequency_eV": 4.12, "highest_plasma_frequency_eV": 5.16, "resistivity_times_mean_free_path_along_best_axis_1e-16_ohm_m2": 11.3, "resistivity_times_mean_free_path_along_worst_axis_1e-16_ohm_m2": 16.4}, "structure": {"cell": {"a": 5.021, "b": 7.166, "c": 15.043}, "sites": [["Y", "4g", 0, 0.2423, 0], ["Y", "8l", 0, 0.2542, 0.3364], ["Rh", "2b", 0, 0.5, 0.5], ["Au", "2c", 0.5, 0.5, 0], ["Au", "4i", 0, 0, 0.1673], ["Au", "4j", 0.5, 0, 0.3355]], "relaxed_in": "r²SCAN", "starting_structure": "a calculated one from the Alexandria database"}, "ground_state": {"method": "r²SCAN", "program": "dft", "energy_above_hull_meV_per_atom": 45, "magnetic_order": "none"}, "notes_on_the_results": {"notes": ["The plasma frequency is 5.16 eV along b, 4.64 along a and 4.12 along c, with a root mean square of 4.66. On their own k-mesh, these sums have 0.63 states per eV and atom at the Fermi level.", "The resistivity times λ is 11.3 × 10⁻¹⁶ Ω m² along b, 13.4 along a and 16.4 along c, with a harmonic mean of 13.4."]}, "run_times": {"this_property": ["r²SCAN single point with band energies, 19 runs (12 atoms, 160 k-points): from 9 s (bands at 50 k-points) to 45 s (bands at 869 k-points) on 16 vCPUs (AMD EPYC), summing to 9.4 min.", "BoltzTraP2, band interpolation and Boltzmann transport, 5 runs (12 atoms, 8 bands): from 4 s (50 irreducible k-points) to 28 s (2,236 irreducible k-points) on 4 vCPUs (Intel Xeon), summing to 52 s.", "BoltzTraP2, band interpolation and Boltzmann transport (12 atoms, 8 bands, 6,084 irreducible k-points): 1.9 min on 32 vCPUs (AMD EPYC).", "Together these used 3.6 vCPU-hours."]}}